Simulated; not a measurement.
{"formula": "MgGeN2", "space_group": "Cm", "property": "band gap", "method": {"name": "HSE06, without phonons or spin–orbit coupling, but for the values that name the coupling", "program": "dft", "known_error": "In our tests on 150 semiconductors to which it gave 1 to 4 eV, HSE06 missed the measured gap by 0.3 eV on average, and was up to about 1 eV too narrow in ionic ones."}, "notes": ["Coordinates of k are in the reciprocal axes of the conventional cell."], "values": {"band_gap_eV": 2.76, "gap_type": "indirect", "valence_top_at": "zone-boundary point k = (1, 0, −0.5)", "conduction_bottom_at": "Γ", "least_direct_gap_eV": 2.79, "least_direct_gap_at": "Γ", "band_gap_with_spin_orbit_eV": 2.76}, "measured": ["Measured on MgGeN2 (Pna21): band gap 4.28 eV (film, optical transmittance)."], "structure": {"cell": {"a": 10.547, "b": 3.149, "c": 5.738, "beta": 98.56}, "sites": [["Mg", "2a", 0, 0, 0], ["Mg", "2a", 0.2491, 0, 0.7536], ["Ge", "2a", 0.4955, 0, 0.5144], ["Ge", "2a", 0.7463, 0, 0.2661], ["N", "2a", 0.2004, 0, 0.0944], ["N", "2a", 0.4428, 0, 0.7956], ["N", "2a", 0.6728, 0, 0.5405], ["N", "2a", 0.9296, 0, 0.3325]], "relaxed_in": "r²SCAN", "starting_structure": "a calculated one from the Alexandria database"}, "ground_state": {"method": "r²SCAN", "program": "dft", "energy_above_hull_meV_per_atom": 99, "band_gap_eV": 1.92, "magnetic_order": "none"}, "notes_on_the_results": {"notes": ["Spin–orbit coupling doesn't change the gap in r²SCAN on this structure, and so is taken not to change HSE06's.", "The remaining notes are on the crystal's structure and ground state.", "The crystal lies 99 meV per atom above another structure of this formula, one from the Materials Project in space group Pna2_1."]}, "run_times": {"this_property": ["HSE06 single point with band energies (8 atoms, 96 k-points, bands at 3 k-points): 17 s on 16 vCPUs (AMD EPYC).", "r²SCAN+SOC single point with band energies (8 atoms, 96 k-points, with a search for the band edges over many further k-points): 14 s on 16 vCPUs (AMD EPYC).", "Together these used 8.3 vCPU-minutes.", "Of these, the runs added for a study of the band edges with spin–orbit coupling (methods run: r²SCAN+SOC) used 3.7 vCPU-minutes.", "A calculation may also rest on runs that weren't added for it."]}}